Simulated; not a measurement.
{"material": "amorphous In₅₄Sn₄₆ oxide", "family": "amorphous oxide semiconductors", "design": {"base": "Sn", "second": "In", "second_percent": 54, "third": null, "third_percent": 0, "fourth": null, "fourth_percent": 0}, "nominal_atomic_percent": {"In": 19.78, "O": 63.37, "Sn": 16.85}, "method": "One cell of this glass, which learned potentials quenched from the melt and DFT then relaxed. One cell's values scatter about the glass's. Springs kept the hot anions from pairing. So fast a quench leaves more disorder than a real glass has, and the composition may really crystallise or unmix. VASP then calculated the cells in r²SCAN+rVV10 at one k-point, without spin. A cell counts as relaxed if no force is over 0.15 eV/Å. A learned potential proposes how the ions follow a strain or a field, and directions in which it slides are pinned. That can leave one cell's modulus a fifth too high. The moduli are Voigt's averages, an upper bound. Neighbours are counted within 1.32 times the cation's usual distance to its three nearest anions, and their means are over the cations. The mean bond length averages each kind of bond's median. The formation energy is from the elements' crystals and molecules, whose runs had their own cutoff and k-meshes, with no correction. The electrons' responses are plain r²SCAN's. The spectrum is of independent electrons on a finer mesh, with the empty bands raised by HSE06's shift. Tauc's line is fitted where α is 30,000 to 200,000 per cm, and no gap is given where it ends well below the cells' lowest transitions. The index is at 633 nm, from ε∞ in a finite field, with that spectrum's dispersion.", "check_against_measurements": {"summary": "Against measurements on dense films and bulk glasses of oxides and oxynitrides, this method's mean error, and its root-mean-square error in a change, were: density 1% low and 5% (45 cases); Young's modulus 18% low and 21% (29 cases); index 1% high and 3% (34 cases); dielectric constant κ 3% low and 37% (76 cases); Tauc gap 13% low and 23% (31 cases, and 1 with no value). Over amorphous materials of all sorts, they were 1% high and 2% for 50 bond lengths, and 1% high and 13% for 53 coordination numbers. No formation energy or thermal conductivity was compared.", "properties": {"density": {"bar": "met", "least_change_taken_as_resolved": "12%"}, "Young's modulus": {"bar": "missed, with an error in a change of 21% (23% among films), against a bar of 11% and 64% for predicting no change", "least_change_taken_as_resolved": "26%"}, "refractive index": {"bar": "missed, with an error in a change of 4.1% among films, against a bar of 3.5% and 19% for predicting no change", "least_change_taken_as_resolved": "7%"}, "dielectric constant κ": {"bar": "missed, with an error in a change of 37% (45% among films), against a bar of 15% and 90% for predicting no change", "least_change_taken_as_resolved": "57%"}, "mean bond length": {"bar": "missed, with an error in a change of 2.7% among films, against a bar of 2% and 22% for predicting no change", "least_change_taken_as_resolved": "4%"}, "mean coordination number": {"bar": "missed, with an error in a change of 13% (15% among films), against a bar of 10% and 69% for predicting no change", "least_change_taken_as_resolved": "17%"}}}, "atoms_in_the_cell": {"In": 20, "O": 64, "Sn": 17}, "density_g_per_cm3": 6.792, "youngs_modulus_gpa": 129.5, "mean_coordination": 5.838, "mean_bond_length_angstrom": 2.124, "formation_energy_ev_per_atom": -1.785, "static_dielectric_constant": 16.225, "bulk_modulus_gpa": 125.352, "shear_modulus_gpa": 48.764, "hse06_gap_between_levels_at_gamma_ev": 2.103, "failures": [], "structure_from_the_learned_potential": {"cubic_cell_side_angstrom": 10.943, "positions_angstrom": {"In": [[3.928, 3.459, 6.66], [1.942, 3.88, 3.652], [8.45, 8.427, 10.456], [10.896, 7.403, 1.956], [1.516, 7.196, 4.982], [9.081, 6.858, 7.561], [5.008, 9.136, 5.12], [6.737, 5.06, 6.469], [6.078, 5.886, 9.643], [0.019, 10.274, 10.556], [10.376, 2.527, 1.474], [2.923, 9.078, 2.649], [2.272, 10.206, 7.381], [1.326, 2.378, 9.324], [0.297, 10.603, 4.158], [7.844, 5.23, 1.826], [9.426, 2.676, 7.194], [4.583, 5.778, 3.82], [5.7, 0.465, 1.729], [3.277, 8.886, 10.582]], "O": [[4.824, 5.214, 7.724], [8.678, 1.226, 0.709], [5.061, 2.195, 7.894], [7.654, 5.373, 8.289], [0.568, 10.697, 6.139], [3.505, 4.658, 2.478], [9.134, 10.094, 9.416], [4.109, 1.821, 2.389], [9.269, 9.781, 3.899], [0.689, 1.257, 0.09], [5.492, 1.637, 5.165], [10.729, 3.659, 5.594], [2.169, 0.181, 3.222], [3.258, 2.434, 10.862], [0.781, 5.622, 3.572], [5.839, 2.01, 0.116], [3.904, 9.564, 8.716], [2.106, 3.432, 7.706], [6.282, 3.637, 2.415], [3.53, 10.535, 5.739], [1.407, 2.667, 2.133], [2.812, 2.608, 5.023], [9.772, 5.996, 0.969], [6.169, 0.093, 8.979], [7.454, 2.896, 6.191], [3.978, 7.096, 9.536], [6.255, 6.287, 2.807], [1.001, 8.559, 3.444], [6.351, 10.174, 6.475], [4.37, 8.233, 1.358], [4.151, 10.889, 0.317], [7.24, 1.093, 3.108], [5.26, 4.339, 5.136], [6.705, 8.697, 3.915], [9.376, 3.922, 2.681], [1.85, 9.928, 0.858], [7.816, 2.278, 8.595], [0.709, 9.681, 8.698], [2.258, 8.146, 6.655], [9.327, 6.933, 3.551], [9.832, 7.067, 9.455], [4.4, 4.944, 10.788], [1.837, 6.053, 8.472], [7.659, 6.901, 6.025], [2.671, 0.88, 8.744], [3.643, 7.623, 4.128], [9.822, 9.182, 1.089], [10.346, 0.833, 2.731], [7.24, 7.102, 0.596], [7.86, 4.665, 4.547], [10.703, 1.457, 8.278], [6.895, 7.916, 9.075], [7.077, 4.447, 10.933], [9.591, 3.417, 10.66], [8.69, 0.682, 6.622], [1.769, 7.227, 0.534], [7.09, 9.831, 1.308], [10.242, 4.526, 8.175], [1.121, 4.378, 10.481], [9.377, 8.767, 6.624], [2.586, 5.472, 5.856], [5.077, 7.819, 6.781], [4.645, 10.291, 3.283], [10.683, 6.29, 6.041]], "Sn": [[2.588, 5.754, 10.394], [3.488, 6.786, 7.49], [8.677, 10.807, 2.246], [6.236, 8.1, 2.016], [6.825, 2.86, 4.198], [0.912, 4.841, 6.997], [10.049, 10.481, 7.592], [4.465, 1.126, 9.569], [6.733, 1.174, 7.158], [2.381, 1.059, 1.272], [10.226, 5.213, 10.123], [8.443, 8.272, 4.855], [9.837, 5.06, 4.339], [5.788, 9.213, 8.137], [3.766, 0.981, 4.334], [4.65, 3.49, 1.2], [7.746, 2.583, 10.49]]}}, "structure_relaxed_by_dft": {"cubic_cell_side_angstrom": 10.929, "positions_angstrom": {"In": [[3.924, 3.449, 6.66], [1.931, 3.895, 3.67], [8.444, 8.418, 10.455], [10.885, 7.377, 1.962], [1.505, 7.204, 4.986], [9.011, 6.903, 7.575], [5.003, 9.12, 5.1], [6.722, 5.051, 6.47], [6.099, 5.885, 9.652], [0.008, 10.289, 10.552], [10.377, 2.529, 1.48], [2.907, 9.058, 2.636], [2.272, 10.194, 7.377], [1.328, 2.388, 9.315], [0.294, 10.581, 4.152], [7.829, 5.207, 1.833], [9.415, 2.679, 7.194], [4.582, 5.772, 3.822], [5.695, 0.459, 1.728], [3.254, 8.899, 10.548]], "O": [[4.821, 5.201, 7.727], [8.677, 1.198, 0.69], [5.052, 2.167, 7.873], [7.657, 5.351, 8.289], [0.577, 10.661, 6.133], [3.498, 4.655, 2.477], [9.121, 10.083, 9.402], [4.11, 1.821, 2.391], [9.248, 9.776, 3.896], [0.689, 1.276, 0.096], [5.495, 1.616, 5.147], [10.724, 3.665, 5.584], [2.166, 0.181, 3.222], [3.254, 2.437, 10.849], [0.774, 5.642, 3.556], [5.833, 1.998, 0.108], [3.92, 9.559, 8.688], [2.101, 3.427, 7.691], [6.268, 3.628, 2.416], [3.538, 10.52, 5.739], [1.416, 2.675, 2.15], [2.813, 2.604, 5.021], [9.717, 6.006, 0.966], [6.175, 0.078, 8.964], [7.442, 2.896, 6.184], [3.977, 7.105, 9.529], [6.246, 6.275, 2.786], [0.989, 8.554, 3.442], [6.369, 10.147, 6.448], [4.346, 8.215, 1.33], [4.148, 10.862, 0.313], [7.247, 1.101, 3.088], [5.249, 4.32, 5.128], [6.69, 8.682, 3.885], [9.378, 3.917, 2.686], [1.839, 9.923, 0.853], [7.798, 2.279, 8.581], [0.726, 9.656, 8.712], [2.262, 8.134, 6.661], [9.308, 6.935, 3.545], [9.827, 7.062, 9.448], [4.4, 4.942, 10.775], [1.845, 6.034, 8.471], [7.619, 6.895, 6.006], [2.67, 0.876, 8.744], [3.627, 7.612, 4.117], [9.807, 9.17, 1.098], [10.346, 0.827, 2.718], [7.167, 7.089, 0.53], [7.845, 4.667, 4.534], [10.695, 1.449, 8.273], [6.962, 7.899, 8.983], [7.067, 4.423, 10.927], [9.58, 3.406, 10.655], [8.687, 0.683, 6.611], [1.758, 7.22, 0.567], [7.083, 9.805, 1.292], [10.25, 4.482, 8.188], [1.116, 4.388, 10.497], [9.339, 8.778, 6.616], [2.577, 5.46, 5.838], [5.072, 7.798, 6.758], [4.637, 10.267, 3.268], [10.654, 6.296, 6.046]], "Sn": [[2.587, 5.761, 10.402], [3.492, 6.772, 7.486], [8.673, 10.783, 2.236], [6.205, 8.082, 1.987], [6.815, 2.856, 4.195], [0.902, 4.845, 6.994], [10.047, 10.469, 7.589], [4.47, 1.112, 9.556], [6.732, 1.163, 7.139], [2.374, 1.068, 1.282], [10.202, 5.206, 10.118], [8.417, 8.267, 4.843], [9.821, 5.067, 4.339], [5.801, 9.191, 8.109], [3.759, 0.978, 4.329], [4.641, 3.485, 1.198], [7.739, 2.564, 10.479]]}}, "run_times": ["melt and quench on the learned potential PET-MAD-S 1.6, 6 runs (101 atoms): 7,774 to 11,897 s each on 4 vCPUs (Intel Xeon).", "r²SCAN+rVV10 relaxation in VASP, 6 runs (101 atoms): 590 to 2,194 s each on 16 vCPUs (Intel Xeon).", "r²SCAN response to a field in VASP, 4 runs (101 atoms): 1,513 to 2,432 s each on 16 vCPUs (AMD EPYC, Intel Xeon).", "r²SCAN+rVV10 force constants in VASP, 4 runs (101 atoms): 945 to 1,874 s each on 16 vCPUs (AMD EPYC, Intel Xeon).", "r²SCAN+rVV10 elastic constants in VASP, 6 runs (101 atoms): 1,116 to 2,085 s each on 16 vCPUs (AMD EPYC, Intel Xeon).", "HSE06 levels in VASP, 4 runs (101 atoms): 258 to 405 s each on 16 vCPUs (AMD EPYC, Intel Xeon).", "r²SCAN optical spectrum in VASP, 4 runs (101 atoms): 1,442 to 2,340 s each on 16 vCPUs (AMD EPYC, Intel Xeon)."]}